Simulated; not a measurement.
{"formula": "CdZnTe2", "space_group": "I-42d", "property": "point defect", "of": {"defect": "interstitial H"}, "method": {"name": "DD-RSH-CAM supercell at one k-point, with the atoms held where r²SCAN+rVV10 left them after a search in PBEsol, and corrected for its size", "program": "VASP 6.6.1, with our DFT code for the band gap and the permittivities, and pydefect 0.10.1 for the correction", "known_error": "Hydrogen's levels were 0.13 eV from measured ones on average in eight semiconductors."}, "notes": ["Charges from +1 to −1 were calculated, in a supercell of 48 atoms whose images lie 11.8 Å apart. There, at one mean-value k-point, away from Γ, VASP relaxed ten defect structures with PBEsol, and then, with r²SCAN+rVV10, the best at each charge that the defect held. A relaxation stops, often at its first step in the second functional, once it is predicted to gain under 4 meV more in the first or 8 meV in the second, and that gain is counted. One that runs out of steps may have up to 50 meV left. The size correction (after Kumagai and Oba) uses a static permittivity of 10.4 to 10.6 by axis.", "VASP then ran DD-RSH-CAM on four of the defect's structures and on the perfect cell, with the atoms held. Those are the states that were stable in r²SCAN or might become so, and the hybrid hasn't tested any other charge. The valence-band top is the perfect cell's highest level, moved by r²SCAN's step from its k-point to the true top, and the gap of 2.3 eV is DD-RSH-CAM's by our DFT code. These values leave out spin–orbit coupling, which narrows the ground state's gap by 0.26 eV. DD-RSH-CAM's share of exact exchange falls from 100% at short range to 13% at long range, which is the inverse of the crystal's electronic permittivity, and is half way between at 0.4 Å.", "Only its likeliest places were calculated, so a lower one may have been missed. Only the nearest neighbours are listed, so longer bonds may be left out.", "The remaining notes are on the crystal's structure and ground state.", "Only estimates put some other structures of this formula higher, so one may still be lower. They rest partly on a stored DFT result in VASP's r²SCAN+rVV10, shifted by a fit to the scale of our DFT code's r²SCAN+rVV10, and partly on a structure that a learned potential relaxed, and DFT didn't.", "The gap in r²SCAN+rVV10 is typically 20 to 30% too narrow, by our tests.", "With spin–orbit coupling a gap in r²SCAN+rVV10 is usually too narrow, so it needn't be nearer the real one than the gap without."], "structure": {"cell": {"a": 6.321, "c": 12.476}, "sites": [["Cd", "4a", 0, 0, 0], ["Zn", "4b", 0, 0, 0.5], ["Te", "8d", 0.2745, 0.25, 0.125]], "relaxed_in": "r²SCAN+rVV10", "starting_structure": "a calculated one from the Materials Project"}, "values": {"host_band_gap_eV": 2.3, "stable_charges": [1, -1], "transition_levels": [{"charges": "+1/-1", "above_valence_band_eV": 1.3, "below_conduction_band_eV": 1.01}]}, "ground_state": {"method": "r²SCAN+rVV10", "program": "our DFT code", "energy_above_hull_meV_per_atom": 4, "magnetic_order": "none"}, "notes_on_the_results": {"notes": ["As the Fermi level rises through the gap, the defect's charge goes from +1 to −1. (+1/−1) lies 1.30 eV above the valence-band top and 1.01 eV below the conduction-band bottom. It takes more than one electron at once (negative U), and there the charge 0 lies 0.58 eV higher.", "Counting from the valence-band top, the study from r²SCAN+rVV10's energies, in HSE06's gap of 1.9 eV, has (+1/−1) at 1.00 eV. That puts (+1/−1) 0.88 eV below HSE06's conduction-band bottom.", "At a charge of +1, it has 1 Te at 1.70 Å and 1 Zn at 2.01 Å. At a charge of −1, it has 1 Zn at 1.63 Å, and one Zn atom has moved 1.3 Å towards it."]}, "run_times": {"this_property": ["Our DFT code, r²SCAN DFPT permittivity and Born charges with their ground state (8 atoms, 5×5×5 k-mesh, 7×7×7 k-mesh for the density and further k-points of its own for the field's response): 55 s on 16 vCPUs (AMD EPYC).", "Our DFT code, RPA@r²SCAN dielectric matrix at one q-point with its ground state (8 atoms, 4 k-points, 1,040 empty bands, 150 eV screening cutoff): 15 s on 16 vCPUs (AMD EPYC).", "Our DFT code, DD-RSH-CAM single point (8 atoms, 75 k-points): 40 s on 16 vCPUs (AMD EPYC).", "Our DFT code, r²SCAN single point, 2 runs (8 atoms): 7 s (36 k-points) and 10 s (147 k-points) on 4 vCPUs (AMD EPYC).", "Our DFT code, r²SCAN single point with band energies, 3 runs (8 atoms): from 8 s (36 k-points, bands at 3 k-points) to 14 s (36 k-points, bands at 39 k-points) on 4 vCPUs, summing to 34 s.", "Our DFT code, HSE06 single point (8 atoms, 75 k-points): 38 s on 16 vCPUs (AMD EPYC).", "Our DFT code, r²SCAN DFPT Γ-point phonons, permittivity and Born charges with their ground state (8 atoms, 5×5×5 k-mesh, 7×7×7 k-mesh for the density and further k-points of its own for the field's response): 1.8 min on 16 vCPUs (AMD EPYC).", "pydefect, finite-size charge corrections, 17 runs: 2 to 3 s each on 4 vCPUs, summing to 37 s.", "Its runs, timed or not, include those on the perfect crystal, and the semilocal search for the defect's structures."]}}